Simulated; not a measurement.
{"formula": "BaAcBiO4", "space_group": "Imma", "property": "electric field gradients and quadrupole couplings", "method": {"name": "r²SCAN", "program": "dft", "known_error": "In our tests on 74 crystals, 83 quadrupole couplings of various elements lay typically 10% from the measured ones, and within 25% four times in five, though small ones can be far off."}, "notes": ["The gradients are for atoms at rest. Vzz is the tensor's principal value of largest size. A coupling is the size of eQVzz/h, for the isotope's tabulated quadrupole moment Q (Stone, IAEA, INDC(NDS)-0833, 2021, and for Bi arXiv:2503.19488). A site's number counts its element's sites in the structure's order. The gradients are calculated with harder PAW data than usual, which can change the gradients at elements other than Bi by about a tenth.", "Spin–orbit coupling is left out, which can move the gradients at and beside Bi. In our tests it moved some heavy elements' by next to nothing, and Bi's in Bi₂Se₃ by over half.", "The remaining notes are on the crystal's structure and ground state.", "With spin–orbit coupling a gap in r²SCAN is usually too narrow, so it needn't be nearer the real one than the gap without."], "caution": "Some of these results are doubtful; see the notes after them.", "values": {"sites": {"Ba": {"Vzz_1e21_V_per_m2": -2.72, "asymmetry": 0.13, "isotope": "137Ba", "quadrupole_coupling_size_MHz": 15.5, "highest_NQR_line_MHz": 7.77}, "Bi": {"Vzz_1e21_V_per_m2": -6.9, "asymmetry": 0.84, "Vzz_axis": "at 38° to its shortest bond (to O)", "isotope": "209Bi", "quadrupole_coupling_size_MHz": 70.4, "highest_NQR_line_MHz": 11.0}, "Ac": {"Vzz_1e21_V_per_m2": -53.2, "asymmetry": 0.2}, "O1": {"Vzz_1e21_V_per_m2": -4.75, "asymmetry": 0.51, "isotope": "17O", "quadrupole_coupling_size_MHz": 2.94, "highest_NQR_line_MHz": 0.842}, "O2": {"Vzz_1e21_V_per_m2": 4.7, "asymmetry": 0.24, "isotope": "17O", "quadrupole_coupling_size_MHz": 2.91, "highest_NQR_line_MHz": 0.863}}}, "structure": {"cell": {"a": 7.298, "b": 7.679, "c": 10.423}, "sites": [["Ba", "4e", 0, 0.25, 0.624], ["Bi", "4c", 0.25, 0.25, 0.25], ["Ac", "4a", 0, 0, 0], ["O", "8h", 0, 0.038, 0.2402], ["O", "8i", 0.2201, 0.25, 0.0196]], "relaxed_in": "r²SCAN", "starting_structure": "a calculated one from the Alexandria database"}, "ground_state": {"method": "r²SCAN", "program": "dft", "energy_above_hull_meV_per_atom": 128, "magnetic_order": "none"}, "notes_on_the_results": {"notes": ["By Löwdin's projections, Bi's p orbital along the axis of Vzz holds 0.54 electrons, and the two across it 0.54 each on average. These counts move charge from anions to cations, so they compare only between sites with like neighbours, and to about 0.03 electron. In our tests an imbalance of under 0.2 electron followed the gradient poorly.", "Where the asymmetry is near 1, Vzz's sign and axis say little.", "The remaining notes are on the crystal's structure and ground state.", "Without spin–orbit coupling, a wide gap in r²SCAN of an oxide of Bi is typically within about 10% of the measured edge of absorption."]}, "run_times": {"this_property": ["r²SCAN single point with electric field gradients (14 atoms, 5×5×5 k-mesh, 800 eV cutoff): 51 s on 4 vCPUs (Intel Xeon).", "r²SCAN single point (14 atoms, 5×5×5 k-mesh): 30 s on 4 vCPUs (Intel Xeon).", "Together these used 5.4 vCPU-minutes."]}}